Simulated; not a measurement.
{"material": "NiGa on Ge(001)", "family": "metallic compounds on silicon and germanium", "design": {"semiconductor": "Ge", "face": "(001)", "contact": "NiGa"}, "name": "NiGa on Ge(001)", "semiconductor": "Ge", "semiconductor_face": "(001)", "contact": "NiGa", "contact_structure": "CsCl type", "contact_space_group": "Pm-3m", "spin": "none, so any magnetic order is left out", "terminating_element": null, "segregated_element": null, "method": "Periodic cells of alternating semiconductor and contact, each with two interfaces and its own orientation of the contact, which takes the strain. The learned potential PET-MAD chose each cell's endings and arrangement. Our DFT code then relaxed all but the semiconductor's middle in r²SCAN (PAW, 480 eV). A barrier joins r²SCAN's Fermi level to the bulk's HSE06 band edges through the electrostatic potential in that middle, with spin–orbit coupling in the valence edge. It and the interface energy are means of the cell's two interfaces. The interface energy is against the bulk semiconductor and the strained contact, whose strain energy is the learned potential's, at the chemical potentials given, which are in the middle of any range that is left free, and against the pure element for any added atoms. That with no reservoir has each cell at the potentials that favour it least, of those that the two crystals allow. A relaxation has settled once its forces are under 0.12 eV/Å and the next step promises under 0.03 eV, or once they are under 0.35 eV/Å and two steps have gained under 0.03 eV.", "check_against_measurements": {"summary": "This method failed its comparison with measurements on such contacts. Against published barriers of 12 compound contacts on Si and Ge, half of them sputtered nitrides and most with one reading, it was 0.30 eV off (root mean square). The difference between two contacts was 0.36 eV off, which is worse than the 0.26 eV of predicting none, and had the right sign in only 7 of 18 pairs that differ by 0.2 eV or more. Three of the nitrides, including the worst miss, had an amorphous layer at the interface, which the calculation lacks, but it fails without them too. SiGe and interface energies are unchecked. So these values are this method's, and aren't known to be a real contact's.", "properties": {}}, "known_limit": "In the comparison with measurements, six of the seven contacts on Ge whose electron barriers were calculated under 0.35 eV measure 0.49 to 0.60 eV. So a low calculated electron barrier on Ge, or a high one for holes, is probably not a real contact's.", "notes": ["every interface is clean and at 0 K; the search lets the outer 3 to 4 Å of each crystal mix, which for a reactive metal can take up most or all of the contact, as that may be only 11 Å thick", "the search is short and can miss the lowest arrangement, and the barriers have no image lowering or band bending", "the k-mesh is shifted to leave out the zone's centre, so states at a band's very edge aren't sampled; a negative barrier means that the Fermi level lies in the band, and its size is rough", "VASP supplied the band edges' small steps from the k-mesh to the true extrema, and the spin–orbit shift"], "caution": "Some of these results are doubtful; see the notes after them.", "electron_barrier_eV": 0.6, "hole_barrier_eV": 0.05, "hse06_band_gap_eV": 0.65, "interface_energy_J_per_m2": 0.88, "interface_energy_with_no_reservoir_J_per_m2": 0.97, "values_are": "means over the cells", "cells_without_a_result": 0, "barrier_standard_error_eV": 0.08, "barrier_standard_error_is": "from the 0.14 eV by which such a contact's cells usually scatter", "chemical_potentials_against_the_elements_eV": {"Ge": 0.0, "Ni": -0.36, "Ga": -0.36}, "cells": [{"contact_face": "(100)", "contact_strains_percent": [-1.4, -1.4], "area_angstrom2": 64.4, "formula": "Ga32Ge64Ni36", "electron_barrier_eV": 0.62, "hole_barrier_eV": 0.03, "interface_energy_J_per_m2": 0.72, "k_mesh": [4, 4, 1], "largest_force_eV_per_angstrom": 0.031, "relaxation_settled": true, "thickest_mixed_layer_angstrom": 0.0, "contact_atoms": 68, "contact_atoms_over_3.6_angstrom_from_the_semiconductors": 48, "structure_from_the_learned_potential": {"lattice_angstrom": [[8.027, 0.0, 0.0], [0.0, 8.027, 0.0], [-2.015, 4.012, 35.585]], "species": ["Ni", "Ni", "Ni", "Ni", "Ni", "Ni", "Ni", "Ni", "Ga", "Ga", "Ga", "Ga", "Ga", "Ga", "Ga", "Ga", "Ni", "Ni", "Ni", "Ni", "Ni", "Ni", "Ge", "Ge", "Ge", "Ge", "Ge", "Ge", "Ge", "Ge", "Ge", "Ge", "Ge", "Ge", "Ge", "Ge", "Ge", "Ge", "Ge", "Ge", "Ge", "Ge", "Ge", "Ge", "Ge", "Ge", "Ge", "Ge", "Ge", "Ge", "Ge", "Ge", "Ge", "Ge", "Ge", "Ge", "Ge", "Ge", "Ge", "Ge", "Ge", "Ge", "Ge", "Ge", "Ge", "Ge", "Ge", "Ge", "Ge", "Ge", "Ge", "Ge", "Ge", "Ge", "Ge", "Ge", "Ge", "Ge", "Ge", "Ge", "Ge", "Ge", "Ge", "Ge", "Ge", "Ge", "Ni", "Ni", "Ni", "Ni", "Ni", "Ni", "Ga", "Ga", "Ga", "Ga", "Ga", "Ga", "Ga", "Ga", "Ni", "Ni", "Ni", "Ni", "Ni", "Ni", "Ni", "Ni", "Ga", "Ga", "Ga", "Ga", "Ga", "Ga", "Ga", "Ga", "Ni", "Ni", "Ni", "Ni", "Ni", "Ni", "Ni", "Ni", "Ga", "Ga", "Ga", "Ga", "Ga", "Ga", "Ga", "Ga"], "cartesian_positions_angstrom": [[6.026, 8.028, -14.179], [6.025, 4.015, -14.179], [2.012, 4.015, -14.166], [2.013, 8.029, -14.166], [3.979, 2.009, -14.131], [3.978, 6.023, -14.13], [0.045, 6.023, -14.129], [0.046, 2.008, -14.128], [6.024, 6.023, -12.767], [6.024, 2.008, -12.767], [2.013, 6.022, -12.618], [2.013, 2.009, -12.618], [0.08, 4.016, -12.583], [0.08, 8.03, -12.582], [3.945, 4.016, -12.583], [3.946, 8.029, -12.581], [7.95, 6.024, -11.32], [7.95, 2.011, -11.32], [4.099, 2.01, -11.317], [4.099, 6.022, -11.317], [6.028, 4.018, -11.254], [6.029, 8.031, -11.249], [2.009, 2.007, -10.041], [2.009, 6.02, -10.041], [6.025, 2.012, -9.914], [6.025, 6.023, -9.914], [2.009, 4.015, -8.617], [2.009, 8.028, -8.617], [6.024, 8.031, -8.464], [6.024, 4.018, -8.461], [3.964, 8.03, -7.119], [3.964, 4.017, -7.118], [0.054, 8.032, -7.117], [0.055, 4.019, -7.116], [4.008, 6.024, -5.689], [4.008, 2.01, -5.689], [0.007, 6.025, -5.688], [0.007, 2.011, -5.688], [6.02, 2.007, -4.257], [6.02, 6.02, -4.257], [2.007, 2.007, -4.257], [2.007, 6.02, -4.257], [6.02, 4.013, -2.838], [6.02, 8.027, -2.838], [2.007, 4.013, -2.838], [2.007, 8.027, -2.838], [0.0, 0.0, -1.419], [0.0, 4.013, -1.419], [4.013, 0.0, -1.419], [4.013, 4.013, -1.419], [0.0, 2.007, 0.0], [0.0, 6.02, 0.0], [4.013, 2.007, 0.0], [4.013, 6.02, 0.0], [2.007, 6.02, 1.419], [2.007, 2.007, 1.419], [6.02, 6.02, 1.419], [6.02, 2.007, 1.419], [2.007, 8.027, 2.838], [2.007, 4.013, 2.838], [6.02, 8.027, 2.838], [6.02, 4.013, 2.838], [4.013, 4.013, 4.257], [4.013, 0.0, 4.257], [8.027, 4.013, 4.257], [8.027, 0.0, 4.257], [4.01, 6.02, 5.691], [4.01, 2.006, 5.691], [8.023, 6.02, 5.681], [8.023, 2.006, 5.681], [6.024, 6.017, 7.116], [1.993, 6.017, 7.116], [6.024, 2.001, 7.116], [1.994, 2.001, 7.116], [1.944, 4.008, 8.542], [6.072, 4.008, 8.542], [6.068, 8.022, 8.548], [1.947, 8.022, 8.549], [4.008, 4.008, 9.878], [4.007, 8.021, 9.895], [-0.006, 4.002, 10.047], [8.019, 8.015, 10.049], [4.005, 2.01, 11.336], [4.005, 6.004, 11.336], [8.018, 6.007, 11.466], [8.018, 1.995, 11.466], [4.01, 8.022, 12.652], [4.01, 4.008, 12.687], [2.077, 6.014, 12.738], [2.077, 2.006, 12.738], [5.93, 6.011, 12.74], [5.93, 2.003, 12.74], [1.93, 8.023, 13.998], [6.085, 8.021, 13.999], [6.089, 4.007, 14.007], [1.926, 4.01, 14.007], [8.019, 6.016, 14.04], [8.019, 2.002, 14.04], [4.005, 1.997, 14.187], [4.005, 6.02, 14.187], [1.959, 2.002, 15.55], [6.054, 6.019, 15.55], [6.053, 1.999, 15.55], [1.96, 6.022, 15.55], [8.022, 8.024, 15.586], [8.021, 4.011, 15.589], [4.008, 4.009, 15.6], [4.008, 8.023, 15.604], [2.004, 8.025, 17.025], [8.021, 6.019, 17.048], [2.005, 4.012, 17.023], [8.021, 2.004, 17.048], [6.014, 8.024, 17.025], [4.008, 6.017, 17.027], [6.013, 4.011, 17.023], [4.008, 2.004, 17.027], [8.023, 8.026, 18.504], [6.007, 6.019, 18.504], [8.023, 4.013, 18.502], [6.007, 2.006, 18.504], [4.01, 8.025, 18.504], [2.012, 6.02, 18.503], [4.01, 4.012, 18.502], [2.012, 2.007, 18.503], [2.006, 8.027, 19.981], [8.023, 6.02, 19.958], [2.006, 4.014, 19.981], [8.023, 2.007, 19.958], [6.014, 8.027, 19.982], [4.011, 6.02, 19.979], [6.015, 4.014, 19.981], [4.01, 2.007, 19.979]]}, "structure_relaxed_in_r2scan": {"lattice_angstrom": [[8.027, 0.0, 0.0], [0.0, 8.027, 0.0], [-2.018, 4.008, 35.603]], "species": ["Ni", "Ni", "Ni", "Ni", "Ni", "Ni", "Ni", "Ni", "Ga", "Ga", "Ga", "Ga", "Ga", "Ga", "Ga", "Ga", "Ni", "Ni", "Ni", "Ni", "Ni", "Ni", "Ge", "Ge", "Ge", "Ge", "Ge", "Ge", "Ge", "Ge", "Ge", "Ge", "Ge", "Ge", "Ge", "Ge", "Ge", "Ge", "Ge", "Ge", "Ge", "Ge", "Ge", "Ge", "Ge", "Ge", "Ge", "Ge", "Ge", "Ge", "Ge", "Ge", "Ge", "Ge", "Ge", "Ge", "Ge", "Ge", "Ge", "Ge", "Ge", "Ge", "Ge", "Ge", "Ge", "Ge", "Ge", "Ge", "Ge", "Ge", "Ge", "Ge", "Ge", "Ge", "Ge", "Ge", "Ge", "Ge", "Ge", "Ge", "Ge", "Ge", "Ge", "Ge", "Ge", "Ge", "Ni", "Ni", "Ni", "Ni", "Ni", "Ni", "Ga", "Ga", "Ga", "Ga", "Ga", "Ga", "Ga", "Ga", "Ni", "Ni", "Ni", "Ni", "Ni", "Ni", "Ni", "Ni", "Ga", "Ga", "Ga", "Ga", "Ga", "Ga", "Ga", "Ga", "Ni", "Ni", "Ni", "Ni", "Ni", "Ni", "Ni", "Ni", "Ga", "Ga", "Ga", "Ga", "Ga", "Ga", "Ga", "Ga"], "cartesian_positions_angstrom": [[6.025, 8.029, -14.182], [6.025, 4.015, -14.183], [2.012, 4.016, -14.107], [2.012, 8.029, -14.106], [3.959, 2.008, -14.141], [3.959, 6.023, -14.141], [0.063, 6.023, -14.14], [0.063, 2.008, -14.14], [6.024, 6.022, -12.786], [6.024, 2.008, -12.786], [2.011, 6.022, -12.596], [2.011, 2.009, -12.596], [0.071, 4.015, -12.579], [0.07, 8.029, -12.577], [3.951, 4.015, -12.578], [3.952, 8.028, -12.577], [7.934, 6.021, -11.314], [7.934, 2.009, -11.314], [4.115, 2.009, -11.312], [4.115, 6.021, -11.312], [6.024, 4.014, -11.239], [6.024, 8.028, -11.234], [2.01, 2.007, -10.038], [2.01, 6.02, -10.038], [6.025, 2.009, -9.894], [6.025, 6.02, -9.894], [2.009, 4.013, -8.633], [2.009, 8.026, -8.633], [6.022, 8.027, -8.453], [6.022, 4.013, -8.45], [3.955, 8.027, -7.119], [3.954, 4.013, -7.118], [0.062, 8.027, -7.119], [0.062, 4.013, -7.118], [4.006, 6.02, -5.691], [4.006, 2.006, -5.691], [0.007, 6.02, -5.69], [0.007, 2.006, -5.69], [6.02, 2.007, -4.257], [6.02, 6.02, -4.257], [2.007, 2.007, -4.257], [2.007, 6.02, -4.257], [6.02, 4.013, -2.838], [6.02, 8.027, -2.838], [2.007, 4.013, -2.838], [2.007, 8.027, -2.838], [0.0, 0.0, -1.419], [0.0, 4.013, -1.419], [4.013, 0.0, -1.419], [4.013, 4.013, -1.419], [0.0, 2.007, 0.0], [0.0, 6.02, 0.0], [4.013, 2.007, 0.0], [4.013, 6.02, 0.0], [2.007, 6.02, 1.419], [2.007, 2.007, 1.419], [6.02, 6.02, 1.419], [6.02, 2.007, 1.419], [2.007, 8.027, 2.838], [2.007, 4.013, 2.838], [6.02, 8.027, 2.838], [6.02, 4.013, 2.838], [4.013, 4.013, 4.257], [4.013, 0.0, 4.257], [8.027, 4.013, 4.257], [8.027, 0.0, 4.257], [4.011, 6.02, 5.693], [4.011, 2.007, 5.693], [8.024, 6.02, 5.68], [8.024, 2.006, 5.68], [6.027, 6.021, 7.118], [1.995, 6.021, 7.118], [6.027, 2.005, 7.118], [1.995, 2.006, 7.118], [1.938, 4.013, 8.542], [6.081, 4.013, 8.542], [6.079, 8.026, 8.547], [1.941, 8.027, 8.547], [4.009, 4.013, 9.867], [4.01, 8.026, 9.878], [-0.004, 4.013, 10.059], [8.023, 8.027, 10.06], [4.007, 2.011, 11.315], [4.007, 6.013, 11.315], [8.021, 6.02, 11.462], [8.021, 2.007, 11.462], [4.006, 8.025, 12.646], [4.007, 4.012, 12.667], [2.098, 6.017, 12.734], [2.098, 2.006, 12.734], [5.916, 6.016, 12.734], [5.916, 2.005, 12.734], [1.936, 8.024, 13.996], [6.078, 8.024, 13.996], [6.081, 4.011, 14.0], [1.932, 4.011, 14.0], [8.02, 6.018, 14.017], [8.02, 2.005, 14.017], [4.007, 2.001, 14.206], [4.007, 6.021, 14.206], [1.942, 2.003, 15.561], [6.072, 6.019, 15.56], [6.072, 2.002, 15.56], [1.942, 6.02, 15.561], [8.02, 8.025, 15.525], [8.02, 4.011, 15.528], [4.007, 4.011, 15.6], [4.007, 8.024, 15.606], [1.994, 8.025, 17.028], [8.02, 6.018, 17.044], [1.996, 4.012, 17.026], [8.02, 2.004, 17.044], [6.02, 8.024, 17.028], [4.007, 6.017, 17.036], [6.019, 4.011, 17.026], [4.007, 2.005, 17.036], [8.02, 8.025, 18.512], [6.027, 6.018, 18.511], [8.02, 4.011, 18.509], [6.027, 2.005, 18.511], [4.007, 8.024, 18.512], [1.987, 6.018, 18.51], [4.007, 4.011, 18.509], [1.987, 2.005, 18.51], [1.995, 8.024, 19.995], [8.02, 6.017, 19.978], [1.995, 4.011, 19.994], [8.02, 2.005, 19.978], [6.019, 8.024, 19.995], [4.007, 6.017, 19.985], [6.019, 4.011, 19.994], [4.007, 2.005, 19.985]]}}, {"contact_face": "(100)", "contact_strains_percent": [-1.4, -1.4], "area_angstrom2": 80.5, "formula": "Ga50Ge85Ni47", "electron_barrier_eV": 0.58, "hole_barrier_eV": 0.07, "interface_energy_J_per_m2": 0.99, "rough_electron_barriers_at_the_semiconductors_upper_and_lower_faces_from_the_field_in_its_middle_eV": [0.63, 0.53], "k_mesh": [4, 4, 1], "largest_force_eV_per_angstrom": 0.047, "relaxation_settled": true, "thickest_mixed_layer_angstrom": 0.4, "contact_atoms": 97, "contact_atoms_over_3.6_angstrom_from_the_semiconductors": 71, "structure_from_the_learned_potential": {"lattice_angstrom": [[4.013, 8.027, 0.0], [-8.027, 4.013, 0.0], [1.164, 0.906, 39.207]], "species": ["Ni", "Ni", "Ni", "Ni", "Ni", "Ni", "Ni", "Ni", "Ni", "Ni", "Ga", "Ga", "Ga", "Ga", "Ga", "Ga", "Ga", "Ga", "Ga", "Ga", "Ni", "Ni", "Ni", "Ni", "Ni", "Ge", "Ge", "Ge", "Ge", "Ge", "Ni", "Ge", "Ge", "Ge", "Ge", "Ge", "Ge", "Ge", "Ge", "Ge", "Ge", "Ge", "Ge", "Ge", "Ge", "Ge", "Ge", "Ge", "Ge", "Ge", "Ge", "Ge", "Ge", "Ge", "Ge", "Ge", "Ge", "Ge", "Ge", "Ge", "Ge", "Ge", "Ge", "Ge", "Ge", "Ge", "Ge", "Ge", "Ge", "Ge", "Ge", "Ge", "Ge", "Ge", "Ge", "Ge", "Ge", "Ge", "Ge", "Ge", "Ge", "Ge", "Ge", "Ge", "Ge", "Ge", "Ge", "Ge", "Ge", "Ge", "Ge", "Ge", "Ge", "Ge", "Ge", "Ge", "Ge", "Ge", "Ge", "Ge", "Ge", "Ge", "Ge", "Ge", "Ge", "Ge", "Ge", "Ge", "Ge", "Ge", "Ge", "Ni", "Ga", "Ga", "Ga", "Ga", "Ga", "Ga", "Ga", "Ga", "Ga", "Ga", "Ni", "Ni", "Ni", "Ni", "Ni", "Ni", "Ni", "Ni", "Ni", "Ni", "Ga", "Ga", "Ga", "Ga", "Ga", "Ga", "Ga", "Ga", "Ga", "Ga", "Ni", "Ni", "Ni", "Ni", "Ni", "Ni", "Ni", "Ni", "Ni", "Ni", "Ga", "Ga", "Ga", "Ga", "Ga", "Ga", "Ga", "Ga", "Ga", "Ga", "Ni", "Ni", "Ni", "Ni", "Ni", "Ni", "Ni", "Ni", "Ni", "Ni", "Ga", "Ga", "Ga", "Ga", "Ga", "Ga", "Ga", "Ga", "Ga", "Ga"], "cartesian_positions_angstrom": [[-4.113, 3.703, -15.374], [-3.674, 6.458, -15.375], [-3.291, 9.245, -15.313], [-6.952, 4.106, -15.298], [-0.496, 8.823, -15.261], [1.789, 5.701, -15.247], [-6.574, 6.826, -15.226], [2.318, 8.51, -15.223], [-0.955, 6.037, -15.182], [-1.381, 3.337, -15.056], [-4.926, 8.065, -13.989], [-1.676, 10.542, -13.922], [3.492, 6.908, -13.848], [-5.259, 5.178, -13.757], [-2.942, 2.063, -13.741], [-0.142, 1.664, -13.736], [0.727, 7.301, -13.727], [-2.155, 7.586, -13.703], [0.236, 4.485, -13.577], [-2.616, 4.886, -13.595], [-3.236, 9.429, -12.536], [-6.378, 6.787, -12.423], [-0.578, 8.948, -12.414], [2.047, 5.511, -12.293], [-4.005, 5.384, -11.576], [-3.818, 3.008, -11.383], [-4.509, 7.753, -11.412], [-0.016, 6.56, -11.347], [-0.073, 1.528, -11.207], [-4.158, 11.061, -11.143], [-2.232, 7.624, -11.089], [-1.917, 9.934, -10.366], [-2.131, 5.554, -10.193], [-5.878, 5.874, -10.059], [-2.06, 2.055, -9.884], [1.932, 6.135, -9.85], [-2.049, 7.919, -8.694], [-5.977, 7.978, -8.61], [-5.977, 3.856, -8.598], [1.923, 8.111, -8.415], [-1.874, 3.954, -8.393], [-3.988, 8.04, -7.177], [-0.117, 8.047, -7.119], [-3.987, 12.043, -7.128], [-3.992, 4.007, -7.113], [0.13, 4.031, -7.048], [-0.015, 10.041, -5.676], [-4.015, 6.042, -5.708], [-4.013, 10.03, -5.7], [0.019, 1.997, -5.674], [0.003, 6.055, -5.669], [2.007, 6.02, -4.257], [-2.007, 2.007, -4.257], [-2.007, 6.02, -4.257], [-2.007, 10.033, -4.257], [-6.02, 6.02, -4.257], [2.007, 8.027, -2.838], [-2.007, 4.013, -2.838], [-2.007, 8.027, -2.838], [-6.02, 4.013, -2.838], [-6.02, 8.027, -2.838], [-4.013, 8.027, -1.419], [0.0, 0.0, -1.419], [0.0, 4.013, -1.419], [0.0, 8.027, -1.419], [-4.013, 4.013, -1.419], [-4.013, 10.033, 0.0], [0.0, 2.007, 0.0], [0.0, 6.02, 0.0], [0.0, 10.033, 0.0], [-4.013, 6.02, 0.0], [-2.007, 6.02, 1.419], [-2.007, 10.033, 1.419], [-6.02, 6.02, 1.419], [2.007, 6.02, 1.419], [-2.007, 2.007, 1.419], [-2.007, 8.027, 2.838], [-6.02, 4.013, 2.838], [-6.02, 8.027, 2.838], [2.007, 8.027, 2.838], [-2.007, 4.013, 2.838], [0.0, 4.013, 4.257], [0.0, 8.027, 4.257], [-4.013, 4.013, 4.257], [-4.013, 8.027, 4.257], [0.0, 0.0, 4.257], [0.006, 6.022, 5.671], [0.0, 10.033, 5.712], [-4.029, 6.006, 5.682], [-3.995, 10.043, 5.666], [-0.02, 2.005, 5.688], [2.027, 6.147, 7.072], [-6.045, 6.029, 7.104], [-2.006, 5.931, 7.088], [-2.024, 10.012, 7.13], [-2.004, 1.973, 7.171], [2.031, 4.133, 8.384], [-1.944, 7.923, 8.479], [-6.162, 4.014, 8.562], [-2.024, 3.96, 8.603], [2.002, 8.049, 8.693], [-3.988, 7.992, 9.789], [0.098, 4.107, 9.878], [-4.13, 3.928, 9.952], [-0.05, 7.996, 10.092], [3.927, 8.019, 10.296], [0.996, 2.228, 11.133], [-4.544, 6.033, 11.137], [-3.371, 9.847, 11.286], [-0.865, 9.995, 11.401], [0.055, 5.936, 11.49], [-0.564, 1.194, 12.453], [-1.373, 5.766, 13.519], [1.453, 5.409, 13.554], [-4.168, 6.16, 13.54], [-1.815, 2.892, 13.599], [-3.779, 9.051, 13.61], [1.782, 8.138, 13.644], [-4.579, 3.274, 13.651], [0.983, 2.612, 13.669], [-0.908, 8.608, 13.701], [-7.351, 3.707, 13.755], [-2.954, 4.553, 14.95], [-2.579, 7.377, 14.957], [-5.378, 7.78, 14.974], [-5.727, 4.994, 15.092], [-0.186, 4.226, 15.128], [0.249, 6.96, 15.153], [-0.561, 1.352, 15.184], [3.025, 6.529, 15.191], [-2.164, 10.165, 15.221], [-3.402, 1.749, 15.279], [-4.146, 6.181, 16.532], [-1.407, 5.782, 16.556], [1.059, 2.576, 16.557], [-1.768, 2.994, 16.574], [-3.776, 8.93, 16.578], [1.44, 5.338, 16.592], [-4.563, 3.401, 16.603], [1.854, 8.167, 16.613], [-7.375, 3.777, 16.604], [-0.994, 8.537, 16.622], [-0.544, 1.375, 18.054], [3.055, 6.552, 18.052], [-5.365, 7.751, 18.05], [-5.756, 5.0, 18.05], [-3.367, 1.773, 18.066], [0.226, 6.956, 18.062], [-0.173, 4.166, 18.046], [-2.18, 10.183, 18.049], [-2.596, 7.344, 18.085], [-2.976, 4.592, 18.083], [1.047, 2.556, 19.528], [-7.386, 3.77, 19.524], [-3.78, 8.98, 19.534], [-4.184, 6.169, 19.572], [-1.757, 2.963, 19.526], [1.863, 8.18, 19.509], [1.448, 5.36, 19.51], [-4.584, 3.368, 19.536], [-0.964, 8.582, 19.523], [-1.369, 5.768, 19.543], [-0.553, 1.364, 21.033], [3.027, 6.576, 20.996], [-5.41, 7.8, 21.01], [-5.802, 4.96, 21.028], [-3.346, 1.746, 20.967], [0.264, 6.962, 20.975], [-0.147, 4.165, 20.98], [-2.18, 10.185, 21.0], [-2.562, 7.399, 21.008], [-2.962, 4.55, 21.028], [1.019, 2.604, 22.494], [-7.402, 3.747, 22.488], [-3.81, 8.994, 22.47], [-4.184, 6.2, 22.454], [-1.745, 2.959, 22.5], [1.837, 8.174, 22.476], [1.416, 5.355, 22.53], [-4.564, 3.34, 22.46], [-0.916, 8.575, 22.451], [-1.318, 5.76, 22.452]]}, "structure_relaxed_in_r2scan": {"lattice_angstrom": [[4.013, 8.027, 0.0], [-8.027, 4.013, 0.0], [1.148, 0.907, 39.227]], "species": ["Ni", "Ni", "Ni", "Ni", "Ni", "Ni", "Ni", "Ni", "Ni", "Ni", "Ga", "Ga", "Ga", "Ga", "Ga", "Ga", "Ga", "Ga", "Ga", "Ga", "Ni", "Ni", "Ni", "Ni", "Ni", "Ge", "Ge", "Ge", "Ge", "Ge", "Ni", "Ge", "Ge", "Ge", "Ge", "Ge", "Ge", "Ge", "Ge", "Ge", "Ge", "Ge", "Ge", "Ge", "Ge", "Ge", "Ge", "Ge", "Ge", "Ge", "Ge", "Ge", "Ge", "Ge", "Ge", "Ge", "Ge", "Ge", "Ge", "Ge", "Ge", "Ge", "Ge", "Ge", "Ge", "Ge", "Ge", "Ge", "Ge", "Ge", "Ge", "Ge", "Ge", "Ge", "Ge", "Ge", "Ge", "Ge", "Ge", "Ge", "Ge", "Ge", "Ge", "Ge", "Ge", "Ge", "Ge", "Ge", "Ge", "Ge", "Ge", "Ge", "Ge", "Ge", "Ge", "Ge", "Ge", "Ge", "Ge", "Ge", "Ge", "Ge", "Ge", "Ge", "Ge", "Ge", "Ge", "Ge", "Ge", "Ge", "Ge", "Ni", "Ga", "Ga", "Ga", "Ga", "Ga", "Ga", "Ga", "Ga", "Ga", "Ga", "Ni", "Ni", "Ni", "Ni", "Ni", "Ni", "Ni", "Ni", "Ni", "Ni", "Ga", "Ga", "Ga", "Ga", "Ga", "Ga", "Ga", "Ga", "Ga", "Ga", "Ni", "Ni", "Ni", "Ni", "Ni", "Ni", "Ni", "Ni", "Ni", "Ni", "Ga", "Ga", "Ga", "Ga", "Ga", "Ga", "Ga", "Ga", "Ga", "Ga", "Ni", "Ni", "Ni", "Ni", "Ni", "Ni", "Ni", "Ni", "Ni", "Ni", "Ga", "Ga", "Ga", "Ga", "Ga", "Ga", "Ga", "Ga", "Ga", "Ga"], "cartesian_positions_angstrom": [[-4.114, 3.727, -15.37], [-3.642, 6.478, -15.376], [-3.269, 9.214, -15.292], [-6.939, 4.101, -15.3], [-0.452, 8.798, -15.227], [1.781, 5.708, -15.265], [-6.591, 6.846, -15.197], [2.337, 8.535, -15.244], [-0.951, 6.038, -15.154], [-1.381, 3.347, -15.022], [-4.936, 8.086, -13.971], [-1.658, 10.537, -13.931], [3.504, 6.919, -13.842], [-5.248, 5.199, -13.757], [-2.922, 2.07, -13.702], [-0.144, 1.656, -13.713], [0.775, 7.3, -13.712], [-2.154, 7.568, -13.672], [0.246, 4.499, -13.546], [-2.62, 4.875, -13.597], [-3.214, 9.432, -12.538], [-6.358, 6.793, -12.426], [-0.566, 8.904, -12.434], [2.055, 5.591, -12.279], [-4.004, 5.375, -11.601], [-3.809, 2.992, -11.357], [-4.508, 7.766, -11.376], [-0.04, 6.562, -11.318], [-0.082, 1.521, -11.202], [-4.174, 11.07, -11.141], [-2.226, 7.698, -11.002], [-1.918, 9.981, -10.355], [-2.155, 5.574, -10.182], [-5.88, 5.892, -10.074], [-2.049, 2.073, -9.87], [1.916, 6.108, -9.829], [-2.058, 7.92, -8.646], [-6.002, 7.962, -8.585], [-5.992, 3.875, -8.598], [1.914, 8.114, -8.432], [-1.893, 3.97, -8.373], [-4.005, 8.029, -7.155], [-0.112, 8.032, -7.114], [-4.009, 12.03, -7.133], [-4.006, 3.99, -7.105], [0.107, 4.029, -7.031], [-0.014, 10.023, -5.672], [-4.022, 6.03, -5.701], [-4.015, 10.023, -5.695], [0.016, 1.99, -5.674], [0.005, 6.05, -5.66], [2.007, 6.02, -4.257], [-2.007, 2.007, -4.257], [-2.007, 6.02, -4.257], [-2.007, 10.033, -4.257], [-6.02, 6.02, -4.257], [2.007, 8.027, -2.838], [-2.007, 4.013, -2.838], [-2.007, 8.027, -2.838], [-6.02, 4.013, -2.838], [-6.02, 8.027, -2.838], [-4.013, 8.027, -1.419], [0.0, 0.0, -1.419], [0.0, 4.013, -1.419], [0.0, 8.027, -1.419], [-4.013, 4.013, -1.419], [-4.013, 10.033, 0.0], [0.0, 2.007, 0.0], [0.0, 6.02, 0.0], [0.0, 10.033, 0.0], [-4.013, 6.02, 0.0], [-2.007, 6.02, 1.419], [-2.007, 10.033, 1.419], [-6.02, 6.02, 1.419], [2.007, 6.02, 1.419], [-2.007, 2.007, 1.419], [-2.007, 8.027, 2.838], [-6.02, 4.013, 2.838], [-6.02, 8.027, 2.838], [2.007, 8.027, 2.838], [-2.007, 4.013, 2.838], [0.0, 4.013, 4.257], [0.0, 8.027, 4.257], [-4.013, 4.013, 4.257], [-4.013, 8.027, 4.257], [0.0, 0.0, 4.257], [0.001, 6.02, 5.667], [-0.003, 10.033, 5.702], [-4.024, 6.006, 5.679], [-3.994, 10.042, 5.663], [-0.017, 2.004, 5.682], [2.023, 6.135, 7.054], [-6.039, 6.028, 7.094], [-2.005, 5.931, 7.083], [-2.019, 10.006, 7.126], [-2.006, 1.97, 7.141], [2.029, 4.124, 8.366], [-1.946, 7.918, 8.474], [-6.125, 4.012, 8.542], [-2.023, 3.948, 8.572], [2.006, 8.044, 8.658], [-3.996, 8.003, 9.77], [0.087, 4.08, 9.841], [-4.107, 3.936, 9.94], [-0.034, 7.98, 10.07], [3.967, 8.01, 10.216], [0.986, 2.192, 11.091], [-4.557, 6.039, 11.098], [-3.349, 9.862, 11.244], [-0.836, 9.993, 11.365], [0.073, 5.908, 11.466], [-0.548, 1.194, 12.46], [-1.381, 5.768, 13.468], [1.466, 5.408, 13.525], [-4.167, 6.166, 13.492], [-1.82, 2.887, 13.591], [-3.777, 9.068, 13.575], [1.775, 8.163, 13.641], [-4.591, 3.272, 13.662], [0.987, 2.624, 13.641], [-0.906, 8.633, 13.696], [-7.331, 3.706, 13.755], [-2.95, 4.566, 14.902], [-2.58, 7.378, 14.905], [-5.372, 7.785, 14.947], [-5.715, 5.017, 15.069], [-0.183, 4.25, 15.105], [0.244, 6.973, 15.131], [-0.543, 1.348, 15.176], [3.022, 6.538, 15.17], [-2.176, 10.163, 15.252], [-3.412, 1.756, 15.316], [-4.136, 6.182, 16.517], [-1.419, 5.788, 16.544], [1.057, 2.59, 16.538], [-1.773, 3.011, 16.565], [-3.779, 8.926, 16.572], [1.438, 5.347, 16.578], [-4.561, 3.424, 16.608], [1.855, 8.174, 16.616], [-7.377, 3.783, 16.612], [-1.005, 8.527, 16.629], [-0.532, 1.396, 18.045], [3.048, 6.544, 18.051], [-5.361, 7.75, 18.018], [-5.767, 5.02, 18.042], [-3.366, 1.78, 18.067], [0.227, 6.952, 18.052], [-0.176, 4.174, 18.022], [-2.182, 10.186, 18.032], [-2.599, 7.334, 18.1], [-2.992, 4.609, 18.106], [1.046, 2.56, 19.539], [-7.383, 3.776, 19.537], [-3.784, 8.976, 19.542], [-4.202, 6.178, 19.588], [-1.76, 2.969, 19.535], [1.867, 8.184, 19.511], [1.453, 5.354, 19.516], [-4.592, 3.373, 19.552], [-0.965, 8.59, 19.525], [-1.366, 5.769, 19.545], [-0.553, 1.372, 21.078], [3.027, 6.58, 21.002], [-5.418, 7.796, 21.055], [-5.813, 4.965, 21.08], [-3.34, 1.739, 20.977], [0.257, 6.958, 20.988], [-0.146, 4.174, 20.973], [-2.178, 10.18, 21.018], [-2.553, 7.399, 21.022], [-2.962, 4.565, 21.053], [1.01, 2.623, 22.517], [-7.403, 3.734, 22.52], [-3.817, 8.998, 22.49], [-4.186, 6.215, 22.489], [-1.755, 2.978, 22.524], [1.829, 8.174, 22.488], [1.399, 5.363, 22.551], [-4.56, 3.329, 22.478], [-0.905, 8.583, 22.466], [-1.316, 5.761, 22.478]]}}, {"contact_face": "(110)", "contact_strains_percent": [4.6, -1.4], "area_angstrom2": 48.3, "formula": "Ga28Ge45Ni28", "electron_barrier_eV": 0.61, "hole_barrier_eV": 0.05, "interface_energy_J_per_m2": 0.92, "k_mesh": [6, 4, 1], "largest_force_eV_per_angstrom": 0.027, "relaxation_settled": true, "thickest_mixed_layer_angstrom": 0.0, "contact_atoms": 56, "contact_atoms_over_3.6_angstrom_from_the_semiconductors": 40, "structure_from_the_learned_potential": {"lattice_angstrom": [[4.013, 4.013, 0.0], [-8.027, 4.013, 0.0], [-3.007, 2.959, 36.207]], "species": ["Ga", "Ga", "Ga", "Ga", "Ni", "Ni", "Ni", "Ni", "Ni", "Ni", "Ni", "Ga", "Ga", "Ga", "Ga", "Ni", "Ge", "Ge", "Ge", "Ge", "Ge", "Ge", "Ge", "Ge", "Ge", "Ge", "Ge", "Ge", "Ge", "Ge", "Ge", "Ge", "Ge", "Ge", "Ge", "Ge", "Ge", "Ge", "Ge", "Ge", "Ge", "Ge", "Ge", "Ge", "Ge", "Ge", "Ge", "Ge", "Ge", "Ge", "Ge", "Ge", "Ge", "Ge", "Ge", "Ge", "Ge", "Ge", "Ge", "Ge", "Ge", "Ni", "Ga", "Ga", "Ga", "Ga", "Ni", "Ni", "Ni", "Ni", "Ni", "Ni", "Ni", "Ga", "Ga", "Ga", "Ga", "Ni", "Ga", "Ni", "Ga", "Ni", "Ga", "Ni", "Ga", "Ni", "Ga", "Ni", "Ga", "Ni", "Ga", "Ni", "Ga", "Ni", "Ga", "Ni", "Ga", "Ni", "Ga", "Ni", "Ga"], "cartesian_positions_angstrom": [[-1.999, 6.063, -14.156], [-4.006, 4.054, -14.123], [-1.01, 1.062, -13.921], [1.033, 3.046, -13.912], [-4.52, 6.552, -14.06], [0.521, 5.571, -14.059], [-6.52, 4.575, -14.008], [-1.488, 3.549, -14.008], [-3.002, 5.109, -12.144], [-5.023, 2.999, -12.144], [2.018, 4.091, -11.896], [-3.55, 7.559, -12.001], [-0.446, 4.566, -11.988], [-2.612, 2.641, -11.959], [-5.401, 5.481, -11.952], [0.017, 2.047, -11.856], [-1.995, 6.027, -10.172], [-1.344, 1.961, -9.862], [1.361, 2.058, -9.845], [-1.922, 4.067, -8.617], [-6.096, 3.966, -8.608], [2.014, 4.02, -8.491], [-4.008, 4.018, -7.227], [0.0, 4.106, -7.072], [-4.006, 7.942, -7.067], [-4.014, 5.953, -5.675], [0.001, 2.011, -5.708], [0.002, 6.093, -5.677], [-2.007, 2.007, -4.257], [-2.007, 6.02, -4.257], [-6.02, 6.02, -4.257], [-2.007, 4.013, -2.838], [-6.02, 4.013, -2.838], [2.007, 4.013, -2.838], [0.0, 0.0, -1.419], [0.0, 4.013, -1.419], [-4.013, 4.013, -1.419], [0.0, 2.007, 0.0], [0.0, 6.02, 0.0], [-4.013, 6.02, 0.0], [-2.007, 6.02, 1.419], [2.007, 2.007, 1.419], [-2.007, 2.007, 1.419], [-6.02, 4.013, 2.838], [2.007, 4.013, 2.838], [-2.007, 4.013, 2.838], [0.0, 4.013, 4.257], [-4.013, 4.013, 4.257], [-8.027, 4.013, 4.257], [-0.074, 6.018, 5.676], [-3.948, 6.021, 5.678], [-0.002, 2.006, 5.708], [-2.099, 2.003, 7.066], [-5.937, 6.014, 7.072], [-2.011, 6.017, 7.227], [2.003, 4.01, 8.493], [-2.064, 3.925, 8.605], [-5.974, 4.091, 8.615], [0.038, 3.361, 9.846], [-0.054, 0.656, 9.858], [-4.015, 4.01, 10.172], [0.007, 2.014, 11.854], [-0.578, 4.625, 11.951], [-3.418, 7.416, 11.959], [-5.502, 5.564, 11.992], [-2.51, 2.462, 11.999], [2.029, 4.015, 11.907], [-3.054, 5.009, 12.143], [-4.96, 3.015, 12.148], [-6.518, 4.519, 14.014], [-1.483, 3.503, 14.011], [-4.496, 6.53, 14.062], [0.499, 5.502, 14.059], [1.002, 3.024, 13.916], [-0.978, 0.986, 13.92], [-1.998, 6.015, 14.125], [-4.002, 4.01, 14.156], [-3.002, 5.022, 16.188], [-2.489, 2.503, 16.06], [2.02, 4.007, 15.952], [-5.509, 5.51, 16.064], [-4.998, 2.993, 16.189], [-0.494, 4.5, 16.072], [0.013, 2.001, 15.957], [-3.49, 7.527, 16.071], [-4.498, 6.513, 18.104], [-3.997, 4.004, 18.199], [0.521, 5.512, 18.104], [1.019, 3.002, 18.006], [-6.504, 4.506, 18.108], [-1.989, 6.009, 18.202], [-1.494, 3.497, 18.104], [-0.986, 0.993, 18.01], [2.013, 4.005, 20.02], [-5.491, 5.514, 20.14], [-5.0, 2.999, 20.257], [-0.492, 4.496, 20.135], [0.03, 1.989, 20.022], [-3.496, 7.508, 20.146], [-2.99, 5.006, 20.254], [-2.489, 2.502, 20.148]]}, "structure_relaxed_in_r2scan": {"lattice_angstrom": [[4.013, 4.013, 0.0], [-8.027, 4.013, 0.0], [-2.997, 2.949, 36.181]], "species": ["Ga", "Ga", "Ga", "Ga", "Ni", "Ni", "Ni", "Ni", "Ni", "Ni", "Ni", "Ga", "Ga", "Ga", "Ga", "Ni", "Ge", "Ge", "Ge", "Ge", "Ge", "Ge", "Ge", "Ge", "Ge", "Ge", "Ge", "Ge", "Ge", "Ge", "Ge", "Ge", "Ge", "Ge", "Ge", "Ge", "Ge", "Ge", "Ge", "Ge", "Ge", "Ge", "Ge", "Ge", "Ge", "Ge", "Ge", "Ge", "Ge", "Ge", "Ge", "Ge", "Ge", "Ge", "Ge", "Ge", "Ge", "Ge", "Ge", "Ge", "Ge", "Ni", "Ga", "Ga", "Ga", "Ga", "Ni", "Ni", "Ni", "Ni", "Ni", "Ni", "Ni", "Ga", "Ga", "Ga", "Ga", "Ni", "Ga", "Ni", "Ga", "Ni", "Ga", "Ni", "Ga", "Ni", "Ga", "Ni", "Ga", "Ni", "Ga", "Ni", "Ga", "Ni", "Ga", "Ni", "Ga", "Ni", "Ga", "Ni", "Ga"], "cartesian_positions_angstrom": [[-2.001, 6.069, -14.152], [-4.013, 4.058, -14.109], [-1.006, 1.08, -13.896], [1.026, 3.044, -13.882], [-4.523, 6.545, -14.057], [0.52, 5.583, -14.052], [-6.516, 4.575, -13.968], [-1.503, 3.565, -13.976], [-3.017, 5.142, -12.145], [-5.014, 2.972, -12.151], [2.019, 4.101, -11.899], [-3.562, 7.556, -11.997], [-0.436, 4.564, -11.981], [-2.605, 2.651, -11.926], [-5.41, 5.481, -11.915], [0.031, 2.04, -11.812], [-1.988, 6.022, -10.155], [-1.341, 1.952, -9.824], [1.348, 2.054, -9.794], [-1.931, 4.056, -8.596], [-6.088, 3.964, -8.585], [2.013, 4.016, -8.471], [-4.008, 4.013, -7.203], [-0.003, 4.094, -7.062], [-4.005, 7.946, -7.056], [-4.012, 5.96, -5.67], [0.002, 2.008, -5.706], [-0.001, 6.079, -5.671], [-2.007, 2.007, -4.257], [-2.007, 6.02, -4.257], [-6.02, 6.02, -4.257], [-2.007, 4.013, -2.838], [-6.02, 4.013, -2.838], [2.007, 4.013, -2.838], [0.0, 0.0, -1.419], [0.0, 4.013, -1.419], [-4.013, 4.013, -1.419], [0.0, 2.007, 0.0], [0.0, 6.02, 0.0], [-4.013, 6.02, 0.0], [-2.007, 6.02, 1.419], [2.007, 2.007, 1.419], [-2.007, 2.007, 1.419], [-6.02, 4.013, 2.838], [2.007, 4.013, 2.838], [-2.007, 4.013, 2.838], [0.0, 4.013, 4.257], [-4.013, 4.013, 4.257], [-8.027, 4.013, 4.257], [-0.062, 6.021, 5.67], [-3.956, 6.018, 5.669], [-0.003, 2.007, 5.706], [-2.091, 2.014, 7.063], [-5.941, 6.012, 7.062], [-2.01, 6.019, 7.205], [2.005, 4.012, 8.469], [-2.057, 3.944, 8.597], [-5.98, 4.081, 8.594], [0.051, 3.35, 9.809], [-0.058, 0.657, 9.818], [-4.024, 4.022, 10.169], [0.003, 2.01, 11.811], [-0.582, 4.617, 11.924], [-3.406, 7.423, 11.927], [-5.501, 5.579, 11.982], [-2.51, 2.452, 11.996], [2.018, 4.02, 11.912], [-3.082, 5.024, 12.161], [-4.923, 2.995, 12.164], [-6.513, 4.519, 13.982], [-1.48, 3.506, 13.977], [-4.487, 6.53, 14.055], [0.493, 5.5, 14.066], [0.992, 3.02, 13.892], [-0.967, 0.988, 13.898], [-1.998, 6.013, 14.122], [-3.999, 4.013, 14.161], [-3.014, 5.038, 16.194], [-2.491, 2.515, 16.043], [2.017, 4.008, 15.918], [-5.513, 5.513, 16.049], [-4.997, 2.99, 16.187], [-0.501, 4.5, 16.071], [0.012, 2.008, 15.952], [-3.492, 7.532, 16.063], [-4.498, 6.517, 18.102], [-4.002, 4.004, 18.197], [0.529, 5.519, 18.097], [1.02, 3.007, 17.989], [-6.504, 4.507, 18.091], [-1.984, 6.011, 18.202], [-1.502, 3.493, 18.094], [-0.989, 0.991, 17.997], [2.013, 4.002, 20.002], [-5.484, 5.512, 20.128], [-5.0, 2.996, 20.273], [-0.49, 4.489, 20.117], [0.043, 1.981, 20.0], [-3.496, 7.503, 20.143], [-2.977, 5.002, 20.241], [-2.48, 2.503, 20.148]]}}], "notes_on_the_results": {"notes": ["at hole barriers under 0.02 eV the Fermi level is inside r²SCAN's own valence band, whose holes may hold the barrier up", "the search could add or remove atoms at the chemical potentials given, as if from a reservoir, and the interface energy includes what that gained; had the two crystals been their only source, with pure elements left over, the same cells would give 0.97 J/m², or less if those elements reacted in turn"]}, "run_times": ["structure search with the learned potential PET-MAD, 4 runs (101 to 182 atoms): 551 to 1,424 s each on 16 vCPUs (AMD EPYC).", "r²SCAN relaxation in our DFT code, 3 runs (101 to 182 atoms): 128 to 504 s each on 16 vCPUs (AMD EPYC).", "r²SCAN single point in our DFT code (132 atoms): 795 s on 16 vCPUs (AMD EPYC).", "r²SCAN single point in our DFT code (182 atoms): 472 s on 60 vCPUs (AMD EPYC).", "r²SCAN single point in our DFT code (101 atoms): 250 s on 16 vCPUs (AMD EPYC)."]}